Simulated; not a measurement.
{"formula": "Y3FeIn3Ge2", "space_group": "P-62m", "property": "magnetic ground state among collinear orders", "method": {"name": "r²SCAN", "program": "dft", "known_error": "On metals of V to Ni other than oxides and halides in our tests, it told rightly whether a magnet has a net moment or is an antiferromagnet in 82 of 96, made strong magnets' net moments 14% too large on average, and gave moments to 13 of 22 that have no magnetic order. Its competing phases and elements may have used any of our builds. Put on one zero, their energies agreed within 0.13 meV per atom in nine of ten, but about one magnetic run in fifty ended in another state."}, "notes": ["The moments are spins alone, and a site's is that within a sphere whose radius is about 0.4 of its atom's shortest bond.", "r²SCAN puts the magnetic metals Cr, Fe and Co too low in energy beside many of their compounds, so one that has been made can seem unstable, most of all where that element is among its competing phases.", "Plain r²SCAN's moments in the antiferromagnetic metals that we tested were about right where the measured ones are large, but 1 to 2 μB too high where those are about 2 μB or less. Plain r²SCAN also gives moments, small or large, to many metals that have no magnetic order."], "caution": "Some of these results are doubtful; see the notes after them.", "structure": {"cell": {"a": 7.337, "c": 4.237}, "sites": [["Y", "3f", 0.406, 0, 0], ["Fe", "1a", 0, 0, 0], ["In", "3g", 0.7604, 0, 0.5], ["Ge", "2d", "1/3", "2/3", 0.5]], "relaxed_in": "r²SCAN", "starting_structure": "a calculated one from the Alexandria database"}, "values": {"magnetic_order": "antiferromagnetic", "kind_of_order_is_decided_in_this_method": true, "net_moment_μB_per_formula_unit": 0.0, "site_moments_μB": {"Y": [0.06, -0.06], "Fe": [2.42, -2.42]}, "list_of_orders": [{"order": "the ground state's order (spins opposed in all of the Fe–Fe pairs at 4.23 Å and none at 7.35 Å)", "energy_meV_per_magnetic_atom": -163}, {"order": "spins opposed in all of the Fe–Fe pairs at 4.23 Å and 2/3 at 7.35 Å", "energy_meV_per_magnetic_atom": -159}, {"order": "spins opposed in none of the Fe–Fe pairs at 4.23 Å and 2/3 at 7.35 Å", "energy_meV_per_magnetic_atom": -32}, {"order": "parallel spins", "energy_meV_per_magnetic_atom": 0}]}, "ground_state": {"method": "r²SCAN", "program": "dft", "energy_above_hull_meV_per_atom": 70}, "notes_on_the_results": {"notes": ["By their coarse meshes of k-points, the list's energies can be several meV off.", "Spins are opposed in all of the Fe–Fe pairs at 4.24 Å. The spins form alternating (001) layers, 4.2 Å apart.", "This is the lowest state found from five collinear starts. The list's distances and energies, per Fe, are from rougher runs with fewer k-points, on the structure relaxed from parallel spins. With the two compared states relaxed and with the full k-points, this state lies 171 meV per Fe below parallel spins. The list leaves out the state without moments, which lies at +250."]}}